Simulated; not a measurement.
{"formula": "Sc5Co4Al", "space_group": "P4/mmm", "property": "altermagnetism and spin splitting", "method": {"name": "r²SCAN", "program": "dft", "known_error": "Its classing of a given order agreed with a second analysis for all 137 antiferromagnets in our tests, so it is as sure as the calculated order and structure."}, "notes": ["The remaining notes are on the crystal's structure and ground state.", "r²SCAN puts the magnetic metals Cr, Fe and Co too low in energy beside many of their compounds, so one that has been made can seem unstable, most of all where that element is among its competing phases.", "r²SCAN can give a metal moments that are too large, or that the real one lacks, and can choose the wrong order."], "caution": "The crystal's structure or ground state is in some doubt; see the notes after the results.", "values": {"is_altermagnet": false, "largest_spin_moment_within_a_sphere_μB": 1.28}, "structure": {"cell": {"a": 3.18, "c": 16.199}, "sites": [["Sc", "1a", 0, 0, 0], ["Sc", "2g", 0, 0, 0.1919], ["Sc", "2g", 0, 0, 0.382], ["Co", "2h", 0.5, 0.5, 0.0971], ["Co", "2h", 0.5, 0.5, 0.2935], ["Al", "1d", 0.5, 0.5, 0.5]], "relaxed_in": "r²SCAN", "starting_structure": "a calculated one from the Alexandria database"}, "ground_state": {"method": "r²SCAN", "program": "dft", "energy_above_hull_meV_per_atom": 4, "magnetic_order": "antiferromagnetic", "kind_of_order_is_decided_in_this_method": false}, "notes_on_the_results": {"notes": ["In the calculated order, spins are parallel out to 6.36 Å, and opposed in all of the Co2–Co2 pairs at 6.69 Å and in none of the Co1–Co2 pairs at 7.08 Å. An element's sites are numbered as they come in the structure. The real crystal's pattern can be another.", "It isn't an altermagnet, since a translation takes one spin's atoms to the other's, which makes the two spins' bands the same at every k-point. None of the orders that were searched is one.", "The remaining notes are on the crystal's structure and ground state.", "The magnetic order is undecided, since the lowest states are too close to rank with confidence."]}}